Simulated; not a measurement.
{"formula": "CaV3O5", "space_group": "P2_1/m", "property": "electronic permittivity and Born charges", "method": {"name": "HSE06 perturbation theory, with the ions held, on the structure from r²SCAN+U (U = 1 eV on V), in its magnetic order", "program": "dft", "known_error": "In our tests of HSE06 on 15 magnetic insulators, beside four in which it gave no value or didn't finish, the electronic permittivity was typically 6% from the measured one, and no crystal's mean error was much over 10%, except in two compounds of Eu, whose values were 20 and 51% too high."}, "notes": ["The indices and the reflectance, at normal incidence, hold well below the gap and above the vibrations, and the polarisability is by Clausius and Mossotti's relation. A single permittivity is a mean over directions, and the single index and the reflectance follow from the mean electronic permittivity. The principal indices are listed lowest first, and the birefringence is their spread.", "Tensors have x along a and y in the plane of a and b, and a Born tensor is that of the atom at its site's listed position, with a row for each direction of the field. An element's sites are numbered in the structure's order.", "The structure's stability wasn't tested in HSE06.", "The remaining notes are on the crystal's structure and ground state.", "In our tests on oxides, the gap in r²SCAN with a U missed measured ones by 0.5 eV on average, and was about as often too wide as too narrow.", "r²SCAN+U can choose the wrong magnetic order, or give one to a crystal that really has none.", "With a U, an order of the d orbitals can distort a crystal far more than it really does."], "caution": "Some of these results are doubtful; see the notes after them.", "values": {"electronic_permittivity": 5.85, "refractive_index": 2.42, "principal_refractive_indices": [2.189, 2.353, 2.685], "birefringence": 0.495, "reflectance_below_the_gap": 0.172, "electronic_polarisability_Å3_per_formula_unit": 14.0, "electronic_permittivity_tensor": [[5.72, 0, -1.17], [0, 5.53, 0], [-1.17, 0, 6.28]], "born_charges_e": [{"site": "Ca", "mean": 2.66, "tensor": [[2.45, 0, 0], [0, 2.73, 0], [0, 0, 2.8]]}, {"site": "V1", "mean": 1.1, "tensor": [[1.18, 0.13, 0.77], [0.44, 1.24, -0.36], [0.87, -0.04, 0.89]]}, {"site": "V2", "mean": 3.94, "tensor": [[3.92, -0.07, -0.78], [-0.06, 4.25, -0.97], [-0.78, -0.24, 3.64]]}, {"site": "O1", "mean": -2.68, "tensor": [[-1.55, 0, 0.17], [0, -4.37, 0], [0.12, 0, -2.11]]}, {"site": "O2", "mean": -2.14, "tensor": [[-2.24, 0.23, 0.05], [-0.08, -2.24, 0.13], [-0.09, -0.36, -1.95]]}, {"site": "O3", "mean": -2.34, "tensor": [[-2.72, -0.4, 0.26], [-0.15, -1.82, 0.1], [0.37, 0.82, -2.48]]}]}, "structure": {"cell": {"a": 3.021, "b": 12.601, "c": 5.171, "beta": 105.33}, "sites": [["Ca", "2e", 0.4722, 0.25, 0.9639], ["V", "2a", 0, 0, 0], ["V", "4f", 0.2716, 0.6089, 0.539], ["O", "2e", 0.8116, 0.25, 0.619], ["O", "4f", 0.0904, 0.1408, 0.2037], ["O", "4f", 0.3643, 0.0485, 0.7135]], "relaxed_in": "r²SCAN+U (U = 1 eV on V)", "starting_structure": "a calculated one from the Open Quantum Materials Database"}, "ground_state": {"method": "r²SCAN+U", "program": "dft", "energy_above_hull_meV_per_atom": 16, "magnetic_order": "antiferromagnetic"}, "notes_on_the_results": {"notes": ["Where the gap without exact exchange is narrow or closed, as it is here, HSE06's electronic permittivity can be far off.", "The remaining notes are on the crystal's structure and ground state.", "The crystal's relaxation began in space group Cmcm with 18 atoms in the primitive cell, and didn't keep that symmetry."]}, "run_times": {"this_property": ["HSE06 single point (36 atoms, 24 k-points, spin-polarised): 35 min on 16 vCPUs (AMD EPYC).", "HSE06 DFPT permittivity and Born charges with their ground state (36 atoms, 24 k-points, spin-polarised): 2.1 h on 32 vCPUs (AMD EPYC).", "Together these used 78 vCPU-hours."]}}